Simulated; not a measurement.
{"formula": "Sn4As3", "space_group": "R-3m", "property": "relaxed structure and ground state", "method": {"name": "LAK", "program": "VASP 6.6.1", "in_general": "The crystal is relaxed with density functional theory in VASP, a plane-wave PAW code, using LAK, a meta-GGA functional, with spin. DFT starts from a learned potential's guess (PET-MAD or PET-OMat) where that lies near the starting structure, and from the starting structure too where the guess goes far. A few collinear magnetic orders are tried wherever a moment survives, and the relaxation keeps the starting symmetry unless such an order lowers it. All this is at 0 K, for perfectly ordered crystals, without zero-point energy, spin–orbit coupling, a Hubbard U or long-range dispersion forces. VASP gives the energies, forces and stresses, and our own optimiser moves the atoms and the cell, with the stress corrected for the finite cutoff."}, "caution": "Some of these results are doubtful; see the notes after them.", "values": {"volume_Å3_per_atom": 28.19, "density_g_per_cm3": 5.89, "formation_energy_eV_per_atom": 0.078, "band_gap_eV": 0.0, "magnetic_order": "none"}, "structure": {"cell": {"a": 4.205, "c": 38.648}, "sites": [["Sn", "6c", 0, 0, 0.1327], ["Sn", "6c", 0, 0, 0.2913], ["As", "3a", 0, 0, 0], ["As", "6c", 0, 0, 0.4309]], "relaxed_in": "LAK", "starting_structure": "a calculated one from the Materials Project", "before_relaxation": {"space_group": "R-3m", "cell": {"a": 4.113, "c": 36.492}, "sites": [["Sn", "6c", 0, 0, 0.1352], ["Sn", "6c", 0, 0, 0.2891], ["As", "3a", 0, 0, 0], ["As", "6c", 0, 0, 0.43]]}}, "measured": ["Measured at an unlisted temperature: a = 4.083 Å and c = 36.002 Å (Philosophical Magazine, Serie 7 20, 913, 1935; COD 1010003). Cells that old were often given in kX units, and so may be 0.2% too short. The relaxed volume is 13.9% larger. Only the cell is compared, since that entry's coordinates are uncertain."], "notes_on_the_results": {"notes": ["Relaxed Sn₄As₃: space group R-3m, 7 atoms in the primitive cell, 28.19 Å³ per atom, 5.89 g/cm³", "Neighbours: Sn1 has 3 As at 2.78 Å and 3 Sn at 3.57 Å. Sn2 has 6 As (3 at 2.92 and 3 at 3.24 Å). As1 has 6 Sn at 2.92 Å. As2 has 6 Sn (3 at 2.78 and 3 at 3.24 Å).", "The strongest bonds, judged by their lengths, form layers, and the shortest contact between those is Sn–Sn at 3.57 Å.", "Formation energy: 0.078 eV per atom, from grey Sn (space group Fd-3m) and grey As (space group R-3m).", "Magnetism: no moments survive from a start with parallel spins.", "Band gap (LAK): none, so it is a metal. The density of states at the Fermi level, averaged over about 0.1 eV, is 0.24 per eV per atom.", "With the PAW file Sn_sv_GW, LAK's forces can be rough on this run's grid, so the atoms' positions and the cell may be slightly off."], "on_the_method": {"caveats": ["With the PAW file Sn_sv_GW, LAK's forces can be rough on this run's grid, so the atoms' positions and the cell may be slightly off."]}}, "run_times": {"this_calculation": ["The learned potential PET-MAD, first guess at the structure, which DFT may not use (7 atoms): 8 s on 4 vCPUs (AMD EPYC).", "VASP, LAK single point (7 atoms, 49 k-points, spin-polarised, light settings): 2.2 min on 4 vCPUs (AMD EPYC).", "The learned potential PET-OMat, finite-difference Hessian to precondition DFT's relaxation, 2 runs (7 atoms): 10 to 12 s each on 4 vCPUs (AMD EPYC).", "VASP, LAK relaxation, 2 runs (7 atoms): 13 min (256 k-points, 9 steps) and 15 min (98 k-points, 10 steps) on 16 vCPUs (AMD EPYC).", "VASP, LAK single point with band energies (7 atoms, 256 k-points, bands at 88 k-points): 3.8 min on 16 vCPUs (AMD EPYC).", "Together these used 8.5 vCPU-hours."]}}